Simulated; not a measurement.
{"series": "on several surfaces: first GaEt₃ binds at X–H and loses Et as C₂H₆; and in this step the radical OH replaces the grafted group's Et, which leaves as a radical", "what_changes": "the surface", "about": "These values are gathered from the members' own records, and the series may have further members that aren't given here. A pair of members is compared in the methods that have both. The methods disagree on it if two put it in opposite orders, each by more than any stated margin, and it's otherwise too close to tell if one is within that margin. Signs are counted likewise. A percentage is null where the mean size is within the margin. Agreement between methods doesn't show that they're right.", "quantities": [{"quantity": "the reaction energy, in eV", "methods_and_checks": [{"for": ["hydroxylated β-Ga₂O₃(010), with 5.8 terminal OH and 5.8 bridging OH per nm²"], "about": "Plane-wave PAW DFT on slabs in the DFT code, with no zero-point terms. A learned potential proposed the structures, r²SCAN+rVV10 converged them, and any other method is a single point on those. This sort of step hasn't been checked against measurements. Where 17 of our saddles' energies from the gas were set against experiments, mostly for small molecules on silicon and metals, r²SCAN+rVV10 was off by 0.38 eV on average (70% of their mean size), and too low in 16. On the same structures the error was 0.30 eV (55%) in rev-vdW-DF2, 0.28 eV (51%) in RPBE. RPBE has no dispersion term, so can put a state that dispersion binds, as it does a large adsorbed molecule, far too high. The methods' agreement is therefore also counted without it."}, {"for": ["α-cristobalite SiO₂(101) with 4.9 single silanols per nm²"], "about": "Plane-wave PAW DFT on slabs in the DFT code, with no zero-point terms. A learned potential proposed the structures, r²SCAN+rVV10 converged them, and any other method is a single point on those. This sort of step hasn't been checked against measurements. Where 17 of our saddles' energies from the gas were set against experiments, mostly for small molecules on silicon and metals, r²SCAN+rVV10 was off by 0.38 eV on average (70% of their mean size), and too low in 16. On the same structures the error was 0.30 eV (55%) in rev-vdW-DF2, 0.28 eV (51%) in RPBE. RPBE has no dispersion term, so can put a state that dispersion binds, as it does a large adsorbed molecule, far too high. The methods' agreement is therefore also counted without it. A value “on a cluster” is a hybrid's on the slab, corrected to the named method on a cluster that is cut from it, and so isn't independent of that hybrid's."}], "members": [{"member": "hydroxylated β-Ga₂O₃(010), with 5.8 terminal OH and 5.8 bridging OH per nm²", "note": "Its own record lists a doubt. Its radical was aimed by rule. Its largest rise ends at a product far above its lowest.", "r²SCAN+rVV10": -2.57, "HSE06-D3(BJ)": -2.34, "rev-vdW-DF2": -2.47, "RPBE": -2.67, "ωB97M-V": -2.42}, {"member": "α-cristobalite SiO₂(101) with 4.9 single silanols per nm²", "note": "Its own record lists a doubt.", "r²SCAN+rVV10": -1.98, "HSE06-D3(BJ)": -1.82, "rev-vdW-DF2": -1.94, "RPBE": -2.1, "ωB97M-V": -1.78}], "agreement": {"margin": 0.03, "all methods but RPBE": {"on_each_member's_sign": {"agree": 2, "disagree": 0}, "on_each_pair's_order": {"agree": 1, "disagree": 0}}, "all methods": {"on_each_member's_sign": {"agree": 2, "disagree": 0}, "on_each_pair's_order": {"agree": 1, "disagree": 0}}, "HSE06-D3(BJ) against r²SCAN+rVV10": {"on_each_member's_sign": {"agree": 2, "disagree": 0}, "on_each_pair's_order": {"agree": 1, "disagree": 0}, "mean_difference": 0.195, "mean_absolute_difference_as_percent_of_the_mean_size": 8.6, "mean_absolute_difference_in_changes_between_members_as_percent_of_their_mean_size": 11.9}, "rev-vdW-DF2 against r²SCAN+rVV10": {"on_each_member's_sign": {"agree": 2, "disagree": 0}, "on_each_pair's_order": {"agree": 1, "disagree": 0}, "mean_difference": 0.07, "mean_absolute_difference_as_percent_of_the_mean_size": 3.1, "mean_absolute_difference_in_changes_between_members_as_percent_of_their_mean_size": 10.2}, "ωB97M-V against r²SCAN+rVV10": {"on_each_member's_sign": {"agree": 2, "disagree": 0}, "on_each_pair's_order": {"agree": 1, "disagree": 0}, "mean_difference": 0.175, "mean_absolute_difference_as_percent_of_the_mean_size": 7.7, "mean_absolute_difference_in_changes_between_members_as_percent_of_their_mean_size": 8.5}, "RPBE against r²SCAN+rVV10": {"on_each_member's_sign": {"agree": 2, "disagree": 0}, "on_each_pair's_order": {"agree": 1, "disagree": 0}, "mean_difference": -0.11, "mean_absolute_difference_as_percent_of_the_mean_size": 4.8, "mean_absolute_difference_in_changes_between_members_as_percent_of_their_mean_size": 3.4}}}]}